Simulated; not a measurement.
{"formula": "In2CrGeSe6", "space_group": "C2/c", "property": "relaxed structure and formation energy", "method": {"name": "r²SCAN+rVV10", "program": "dft"}, "notes": ["A learned potential took the relaxation's first steps, and DFT finished it. No distortion of lower symmetry was looked for, except any that an order of spins or orbitals brings, so the crystal may be unstable against one.", "The hull is built from a list of measured and predicted phases of these elements, in the same method. Most of those were relaxed by a learned potential and then loosely by DFT, which in a few left the potential's cell as it was.", "In our tests the cohesive energies of 22 transition metals missed by 0.4 eV per atom on average, and a compound carries its elements' errors in proportion.", "A label such as Se1 counts that element's sites, in the structure's order.", "Our list of phases has no other structure of this formula, so none was compared.", "Its gap is called direct or indirect in the zone of the magnetic cell, which is twice as large as the crystal's primitive cell and folds its bands.", "r²SCAN+rVV10 can choose the wrong magnetic order, or give one to a crystal that really has none."], "caution": "Some of these results are doubtful; see the notes after them.", "values": {"formation_energy_eV_per_atom": -0.517, "energy_above_hull_meV_per_atom": 119, "cohesive_energy_eV_per_atom": 3.45, "band_gap_eV": 0.27, "gap_is_direct": true, "least_direct_gap_eV": 0.27, "density_g_per_cm3": 5.56, "volume_Å3_per_atom": 24.72, "magnetic_order": "antiferromagnetic", "kind_of_order_is_decided_in_this_method": true, "net_moment_μB_per_formula_unit": 0.0, "dimensions_of_bonding": 3, "is_polar": false, "nearest_neighbours_Å": {"Cr–Se": 2.52, "In–Se": 2.56, "Ge–Se": 2.61}, "neighbours": {"In": "4 Se (2 at 2.56, 1 at 2.57 and 1 at 2.72 Å) [InSe₄ tetrahedron, angles 99 to 126°]", "Cr": "6 Se (2 at 2.52, 2 at 2.55 and 2 at 2.59 Å) [CrSe₆ octahedron, angles 81 to 106°]", "Ge": "6 Se (2 at 2.61, 2 at 2.63 and 2 at 2.71 Å) [GeSe₆ octahedron, angles 82 to 96°]", "Se1": "2 Cr at 2.55 and 2.59 Å, 1 Ge at 2.61 Å and 1 In at 2.72 Å", "Se2": "1 Cr at 2.52 Å, 1 In at 2.57 Å and 1 Ge at 2.63 Å", "Se3": "2 In at 2.56 Å and 1 Ge at 2.71 Å"}, "shortest_distances_of_other_pairs_Å": {"Cr–Ge": 3.81, "Cr–Cr": 3.91}, "lowest_mixture_of_other_formulas": [{"formula": "InGeSe3", "space_group": "P-31m", "share_of_atoms": 0.5, "formation_energy_eV_per_atom": -0.517, "structure_is_from": "OQMD"}, {"formula": "Cr2Se3", "space_group": "R-3", "share_of_atoms": 0.25, "formation_energy_eV_per_atom": -0.834, "structure_is_from": "the Materials Project"}, {"formula": "In2Se3", "space_group": "I4_1/amd", "share_of_atoms": 0.25, "formation_energy_eV_per_atom": -0.674, "structure_is_by_analogy": true}], "energy_above_that_mixture_meV_per_atom": 119}, "structure": {"cell": {"a": 12.693, "b": 11.768, "c": 6.729, "beta": 100.36}, "sites": [["In", "8f", 0.1787, 0.0964, 0.2785], ["Cr", "4e", 0, 0.4156, 0.25], ["Ge", "4e", 0, 0.7393, 0.25], ["Se", "8f", 0.1054, 0.4236, 0.6099], ["Se", "8f", 0.1256, 0.2873, 0.1032], ["Se", "8f", 0.128, 0.1003, 0.6293]], "relaxed_in": "r²SCAN+rVV10", "before_relaxation": {"source": "a calculated one from the Alexandria database", "space_group": "C2/c", "cell": {"a": 12.979, "b": 11.85, "c": 6.818, "beta": 100.35}, "sites": [["In", "8f", 0.1818, 0.0968, 0.2877], ["Cr", "4e", 0, 0.4137, 0.25], ["Ge", "4e", 0, 0.7413, 0.25], ["Se", "8f", 0.1021, 0.4249, 0.6071], ["Se", "8f", 0.1224, 0.2871, 0.1065], ["Se", "8f", 0.1355, 0.1027, 0.6413]]}}, "notes_on_the_results": {"notes": ["Through its 4 Se, In shares corners with 2 In (In–Se–In 105°), 3 Cr and 4 Ge. Through its 6 Se, Cr shares edges with 2 Cr and 3 Ge, and corners with 6 In. Through its 6 Se, Ge shares edges with 3 Cr, and corners with 8 In.", "The formation energy is relative to fcc In, antiferromagnetic bcc Cr, diamond Ge and trigonal Se.", "Calculated moments can open a gap as narrow as this crystal's in one that is really a metal, as r²SCAN's do in TaSe₂, though a real gap may also be wider."], "on_the_method": {"known_error": "On compounds with a large volume per atom in our tests, it missed measured formation enthalpies by 0.06 eV per atom and volumes by 1.7% on average. Its competing phases and elements may have used any of our builds. Put on one zero, their energies agreed within 0.13 meV per atom in nine of ten, but about one magnetic run in fifty ended in another state."}}, "run_times": {"relaxation_and_ground_state": ["The learned potential PET-OMat, first guess at the structure, which DFT may not use (20 atoms): 8 s on 4 vCPUs (AMD EPYC).", "r²SCAN+rVV10 single point, 17 runs: from 8 s (20 atoms, 24 k-points, spin-polarised) to 91 s (40 atoms, 54 k-points, spin-polarised, light settings) on 16 vCPUs, summing to 12 min.", "r²SCAN+rVV10 relaxation (20 atoms, 90 k-points, spin-polarised, 7 steps): 83 s on 16 vCPUs (Intel Xeon).", "r²SCAN+rVV10 single point with band energies, 4 runs (40 atoms, 112 k-points, spin-polarised): from 2.1 min (bands at 51 k-points) to 8.0 min (bands at 18 k-points) on 16 vCPUs, summing to 15 min.", "Together these used 7.5 vCPU-hours."]}}